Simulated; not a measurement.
{"formula": "La2Pt4As3P", "space_group": "P-4m2", "property": "band gap", "method": {"name": "HSE06, without phonons or spin–orbit coupling, but for the values that name the coupling", "program": "dft", "known_error": "In our tests HSE06 closed several narrow gaps, of up to 0.3 eV, and an optical one of 0.75 eV. A zero can also be false where the real crystal has a lower symmetry."}, "values": {"band_gap_eV": 0.0, "band_gap_with_spin_orbit_eV": 0.0}, "structure": {"cell": {"a": 4.473, "c": 9.69}, "sites": [["La", "2g", 0, 0.5, 0.2519], ["Pt", "1a", 0, 0, 0], ["Pt", "1b", 0.5, 0.5, 0], ["Pt", "2g", 0, 0.5, 0.6086], ["As", "1c", 0.5, 0.5, 0.5], ["As", "2g", 0, 0.5, 0.8676], ["P", "1d", 0, 0, 0.5]], "relaxed_in": "r²SCAN", "starting_structure": "a calculated one from the Alexandria database"}, "ground_state": {"method": "r²SCAN", "program": "dft", "energy_above_hull_meV_per_atom": 91, "band_gap_eV": 0.0, "band_gap_with_spin_orbit_eV": 0.0, "magnetic_order": "none"}, "notes_on_the_results": {"notes": ["When HSE06 is made self-consistent with spin–orbit coupling, there is still no gap."]}, "run_times": {"this_property": ["HSE06 single point with band energies (10 atoms, 72 k-points, bands at 5 k-points): 24 s on 16 vCPUs (AMD EPYC).", "r²SCAN+SOC single point with band energies (10 atoms, 144 k-points, with a search for the band edges over many further k-points): 19 s on 16 vCPUs (AMD EPYC).", "HSE06+SOC single point with band energies (10 atoms, 72 k-points, bands at 2 k-points): 5.4 min on 32 vCPUs (Intel Xeon).", "Together these used 3.1 vCPU-hours."]}}